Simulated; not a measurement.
{"formula": "CaRhGe2", "space_group": "Cmcm", "property": "electric field gradients and quadrupole couplings", "method": {"name": "r²SCAN", "program": "dft", "known_error": "In our tests on 74 crystals, 83 quadrupole couplings of various elements lay typically 10% from the measured ones, and within 25% four times in five, though small ones can be far off."}, "notes": ["The gradients are for atoms at rest. Vzz is the tensor's principal value of largest size. A coupling is the size of eQVzz/h, for the isotope's tabulated quadrupole moment Q (Stone, IAEA, INDC(NDS)-0833, 2021). A site's number counts its element's sites in the structure's order."], "caution": "Some of these results are doubtful; see the notes after them.", "structure": {"cell": {"a": 4.391, "b": 17.567, "c": 4.102}, "sites": [["Ca", "4c", 0, 0.1063, 0.25], ["Rh", "4c", 0, 0.3217, 0.25], ["Ge", "4c", 0, 0.4586, 0.25], ["Ge", "4c", 0, 0.7541, 0.25]], "relaxed_in": "r²SCAN", "starting_structure": "a calculated one from the Alexandria database"}, "values": {"sites": {"Ca": {"Vzz_1e21_V_per_m2": 1.44, "asymmetry": 0.16, "Vzz_axis": "along b", "isotope": "43Ca", "quadrupole_coupling_size_MHz": 1.42, "highest_NQR_line_MHz": 0.304}, "Rh": {"Vzz_1e21_V_per_m2": 3.66, "asymmetry": 0.68}, "Ge1": {"Vzz_1e21_V_per_m2": 6.38, "asymmetry": 0.63, "isotope": "73Ge", "quadrupole_coupling_size_MHz": 30.2, "highest_NQR_line_MHz": 4.87}, "Ge2": {"Vzz_1e21_V_per_m2": -4.68, "asymmetry": 0.29, "isotope": "73Ge", "quadrupole_coupling_size_MHz": 22.2, "highest_NQR_line_MHz": 3.67}}}, "ground_state": {"method": "r²SCAN", "program": "dft", "energy_above_hull_meV_per_atom": 62, "magnetic_order": "none"}, "notes_on_the_results": {"notes": ["At Rh, Ge1 and Ge2, a coarser mesh of k-points may change the gradient by up to a quarter, or by 0.04 × 10²¹ V/m² where it is small."]}, "run_times": {"this_property": ["r²SCAN single point with electric field gradients, 2 runs (8 atoms): 9 s (1,152 k-points) and 23 s (2,560 k-points) on 16 vCPUs (Intel Xeon)."]}}